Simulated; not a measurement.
{"formula": "HgCd5O6", "space_group": "C2/m", "property": "Seebeck coefficient against doping and temperature", "of": {"carriers": "electrons"}, "method": {"name": "Boltzmann equation at a constant relaxation time, on HSE06's bands with spin–orbit coupling, as our own script fitted them to its levels and r²SCAN's", "program": "The DFT code and BoltzTraP2 26.3.1", "known_error": "In our tests on five undoped semimetals at 300 K, it had the wrong sign in two, and missed the measured coefficients by 8 to 79 μV/K, while it gave another, Fe₂VAl, a false gap of about 1 eV. In later tests with the DFT code on ScAs and WSi₂, whose bands overlap by over 1 eV, it had the right signs, and missed their small coefficients by up to 7 μV/K. Our only test on a doped crystal whose bands overlap by over 0.1 eV in r²SCAN was Cu₃SbSe₄, which is really a semiconductor, and there it missed measured coefficients by up to 370 μV/K."}, "notes": ["BoltzTraP2 interpolated the bands from 490 k-points that symmetry leaves distinct, and misses further points near the edges by about 4 meV.", "The undoped values hang on the gap, and the coefficient above all on the assumption that electrons and holes have the same relaxation time. At 300 K they hold only for a perfect crystal, since a real one's defects can outnumber so few carriers.", "Each mass is that of one parabolic band with as many electrons and the same conductivity or Seebeck coefficient. Those are of the electrons alone, and count the undoped crystal's own among them.", "The values without an axis are for grains of all orientations side by side. In so low a symmetry the axes are the conductivity's principal ones, which are found anew at each doping and temperature.", "While one sign of carrier conducts, the coefficient depends on how the relaxation time changes with energy, and not on its length. The second set of values has scattering in proportion to the density of states, which in doped crystals missed measurements by more, nearly always falling short, and sometimes had the wrong sign.", "Doping only moves the Fermi level in the static crystal's bands, which is crude at 10²¹ per cm³. Phonon drag and polarons are left out, and whether the crystal can be so doped or so heated isn't calculated."], "caution": "Some of these results are doubtful; see the notes after them.", "values": {"seebeck_coefficient_microvolt_per_K": null}, "structure": {"cell": {"a": 5.806, "b": 10.029, "c": 5.804, "beta": 109.77}, "sites": [["Hg", "2a", 0, 0, 0], ["Cd", "2d", 0, 0.5, 0.5], ["Cd", "4g", 0, 0.3333, 0], ["Cd", "4h", 0, 0.1654, 0.5], ["O", "4i", 0.2579, 0, 0.7418], ["O", "8j", 0.2459, 0.3292, 0.7474]], "relaxed_in": "r²SCAN", "starting_structure": "a calculated one from the Alexandria database"}, "ground_state": {"method": "r²SCAN", "program": "dft", "energy_above_hull_meV_per_atom": 39, "magnetic_order": "none"}, "notes_on_the_results": {"notes": ["The fit to HSE06's levels misses by more than our check allows. So the figures are only a guide, and aren't counted as this crystal's values.", "The bands are r²SCAN's, corrected by a fit to HSE06's own levels at 64 k-points. Near the edges the fit misses a point that is left out of it by about 33 meV, on average.", "The bands have a gap of 0.24 eV, against an overlap of 0.12 eV in r²SCAN with spin–orbit coupling. HSE06 was made self-consistent on a thin k-mesh, which can widen a narrow gap by about 0.05 eV.", "Within 0.3 eV of their bottom, the conduction bands have minima at Γ (one valley). Near the valence band's top the fit misses one of HSE06's own levels by 42 meV.", "If the real crystal has a gap, even HSE06 may leave it too narrow or closed, since the structure was relaxed without one, which can move the bonds that set it.", "The undoped crystal's own electrons and holes change the coefficient by 10 μV/K or more up to 10¹⁹ per cm³ at 600 K and up to 10¹⁹ at 900 K, and the second set's often at heavier doping and lower temperature too. Those values hang on the gap, and on giving electrons and holes the same relaxation time.", "A null Seebeck coefficient at one doping is where the Fermi level would lie over 0.5 eV beyond the gap, which wasn't calculated.", "The highest power factor is sought among the dopings of 10¹⁷ to 10²¹ per cm³ that give the coefficient the carriers' own sign, and leave the Fermi level within 0.5 eV of the gap. At 900 K its coefficient is under 100 μV/K in size, so the carriers' own conduction of heat would leave a poor thermoelectric.", "The remaining notes are on the crystal's structure and ground state.", "The ground state's bands, in r²SCAN, touch or overlap only slightly, and that functional can close a real gap."]}, "run_times": {"this_property": ["r²SCAN+SOC single point with band energies, 10 runs (12 atoms, 288 k-points): from 28 s (bands at 17 k-points) to 50 s (bands at 90 k-points) on 16 vCPUs (AMD EPYC), summing to 6.6 min.", "Gaussian-process model of a hybrid's correction to the bands, 5 runs: 2 to 3 s each on 4 vCPUs (Intel Xeon), summing to 11 s.", "HSE06+SOC single point with band energies, 5 runs (12 atoms, 3×3×3 k-mesh, light settings): from 61 s (bands at 9 k-points) to 78 s (bands at 12 k-points) on 16 vCPUs (AMD EPYC), summing to 5.6 min.", "BoltzTraP2, band interpolation and Boltzmann transport (12 atoms, 7 bands, 490 irreducible k-points): 30 s on 4 vCPUs (Intel Xeon).", "BoltzTraP2, band interpolation and search for valleys (12 atoms, 7 bands, 490 irreducible k-points): 25 s on 4 vCPUs (Intel Xeon).", "Together these used 3.3 vCPU-hours."]}}